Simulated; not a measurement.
{"material": "amorphous Al₃₁Ti₃₀Hf₂₈Sr₁₁ oxide", "family": "amorphous high-κ oxides", "design": {"base": "Hf", "second": "Ti", "second_percent": 30, "third": "Sr", "third_percent": 11, "fourth": "Al", "fourth_percent": 31, "nitrogen": 0}, "nominal_atomic_percent": {"Al": 11.33, "Hf": 10.24, "O": 63.44, "Sr": 4.02, "Ti": 10.97}, "method": "The learned potential PET-MAD-S 1.6 cooled 6 melts of about 100 atoms (starting temperature 4000 to 4400 K) at 89 to 96 K/ps, with its pressure corrected to DFT's, to 45% of their starting temperature, and then to 300 K in a few ps. r²SCAN+rVV10 then relaxed each glass's atoms and volume at 0 K. Springs kept the hot anions from pairing. So fast a quench leaves more disorder than a real glass has, and the composition may really crystallise or unmix. VASP then calculated the cells in r²SCAN+rVV10 at one k-point, without spin. A cell counts as relaxed if no force is over 0.15 eV/Å. A learned potential proposes how the ions follow a strain or a field, and directions in which it slides are pinned. That can leave one cell's modulus a fifth too high. The moduli are Voigt's averages, an upper bound. Neighbours are counted within 1.32 times the cation's usual distance to its three nearest anions, and their means are over the cations. The mean bond length averages each kind of bond's median. The formation energy is from the elements' crystals and molecules, whose runs had their own cutoff and k-meshes, with no correction. The electrons' responses are plain r²SCAN's. The spectrum is of independent electrons on a finer mesh, with the empty bands raised by HSE06's shift. Tauc's line is fitted where α is 30,000 to 200,000 per cm, and no gap is given where it ends well below the cells' lowest transitions. The index is at 633 nm, from ε∞ in a finite field, with that spectrum's dispersion.", "check_against_measurements": {"summary": "Against measurements on dense films and bulk glasses of oxides and oxynitrides, this method's mean error, and its root-mean-square error in a change, were: density 1% low and 5% (45 cases); Young's modulus 18% low and 21% (29 cases); index 1% high and 3% (34 cases); dielectric constant κ 3% low and 37% (76 cases); Tauc gap 13% low and 23% (31 cases, and 1 with no value). Over amorphous materials of all sorts, they were 1% high and 2% for 50 bond lengths, and 1% high and 13% for 53 coordination numbers. No formation energy or thermal conductivity was compared.", "properties": {"density": {"bar": "met", "least_change_taken_as_resolved": "12%"}, "Young's modulus": {"bar": "missed, with an error in a change of 21% (23% among films), against a bar of 11% and 64% for predicting no change", "least_change_taken_as_resolved": "26%"}, "refractive index": {"bar": "missed, with an error in a change of 4.1% among films, against a bar of 3.5% and 19% for predicting no change", "least_change_taken_as_resolved": "7%"}, "dielectric constant κ": {"bar": "missed, with an error in a change of 37% (45% among films), against a bar of 15% and 90% for predicting no change", "least_change_taken_as_resolved": "57%"}, "Tauc gap": {"bar": "missed, with an error in a change of 23%, against a bar of 9% and 39% for predicting no change", "least_change_taken_as_resolved": "26%"}, "mean bond length": {"bar": "missed, with an error in a change of 2.7% among films, against a bar of 2% and 22% for predicting no change", "least_change_taken_as_resolved": "4%"}, "mean coordination number": {"bar": "missed, with an error in a change of 13% (15% among films), against a bar of 10% and 69% for predicting no change", "least_change_taken_as_resolved": "17%"}}}, "density_g_per_cm3": {"mean": 5.538, "standard_error": 0.053, "cells": 6}, "youngs_modulus_gpa": {"mean": 124.584, "standard_error": 7.377, "cells": 5}, "refractive_index": {"mean": 2.016, "standard_error": 0.018, "cells": 4}, "static_dielectric_constant": {"mean": 16.886, "standard_error": 0.599, "cells": 4}, "tauc_gap_ev": {"mean": 4.405, "standard_error": 0.115, "cells": 4}, "mean_coordination": {"mean": 5.721, "standard_error": 0.068, "cells": 6}, "mean_bond_length_angstrom": {"mean": 2.06, "standard_error": 0.005, "cells": 6}, "formation_energy_ev_per_atom": {"mean": -3.415, "standard_error": 0.006, "cells": 6}, "reuss_lower_bound_on_youngs_modulus_gpa": 112.222, "neighbours": {"Al": {"O": {"number": 4.662, "median_distance_angstrom": 1.811}}, "Hf": {"O": {"number": 6.41, "median_distance_angstrom": 2.114}}, "O": {"Al": {"number": 0.834, "median_distance_angstrom": 1.811}, "Hf": {"number": 1.029, "median_distance_angstrom": 2.114}, "Sr": {"number": 0.492, "median_distance_angstrom": 2.62}, "Ti": {"number": 0.942, "median_distance_angstrom": 1.927}}, "Sr": {"O": {"number": 7.792, "median_distance_angstrom": 2.62}}, "Ti": {"O": {"number": 5.424, "median_distance_angstrom": 1.927}}}, "spectrum": {"note": "Near and below the gap it includes the defect states that so fast a quench leaves.", "photon_energy_ev": [3.4, 3.9, 4.4, 4.9, 5.4, 5.9, 6.4, 6.9, 7.4], "epsilon_2": [0.0, 0.0, 0.02, 0.407, 1.311, 2.384, 2.898, 3.046, 3.425]}, "notes_on_the_results": {"remarks": ["Cell 3 gave no elastic constants. They came out unstable, which this method's noise can cause.", "HSE06's highest filled and lowest empty levels at Γ, which may be a defect's, lie 4.16, 4.19, 4.33, 4.57 eV apart in the cells. It puts the six levels on each side of the gap 1.24 eV further apart, on average, than r²SCAN does.", "Tauc's line is fitted to the cells' mean r²SCAN spectrum of independent electrons, raised by that much, where α is 30,000 to 200,000 cm⁻¹. α first reaches 10,000 cm⁻¹ at 4.60 eV and 100,000 cm⁻¹ at 5.25 eV.", "The cells' own indices are 2.005, 2.053, 2.034, 1.970, and those cells' mean density is 5.518 g/cm³."]}, "run_times": ["melt and quench on the learned potential PET-MAD-S 1.6 (with VASP's single points, to correct its pressure), 6 runs (96 to 104 atoms): 6,718 to 7,835 s each on 4 vCPUs (AMD EPYC).", "r²SCAN+rVV10 relaxation in VASP, 6 runs (96 to 104 atoms): 415 to 1,137 s each on 16 vCPUs (AMD EPYC, Intel Xeon).", "r²SCAN response to a field in VASP, 4 runs (96 to 104 atoms): 1,217 to 5,052 s each on 16 vCPUs (AMD EPYC).", "r²SCAN+rVV10 force constants in VASP, 4 runs (96 to 104 atoms): 661 to 1,046 s each on 16 vCPUs (AMD EPYC).", "r²SCAN+rVV10 elastic constants in VASP, 5 runs (96 to 104 atoms): 871 to 3,249 s each on 16 vCPUs (AMD EPYC).", "HSE06 levels in VASP, 4 runs (96 to 104 atoms): 196 to 644 s each on 16 vCPUs (AMD EPYC).", "r²SCAN optical spectrum in VASP, 4 runs (96 to 104 atoms): 452 to 1,016 s each on 16 vCPUs (AMD EPYC, Intel Xeon).", "r²SCAN+rVV10 elastic constants in VASP, with no result: 2,063 s on 16 vCPUs (AMD EPYC)."]}